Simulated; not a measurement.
{"formula": "MgPd8Al2", "space_group": "Immm", "property": "plasma frequency and Fermi velocity", "method": {"name": "r²SCAN", "program": "The DFT code and BoltzTraP2 26.3.1", "known_error": "In our tests on 28 metals, its plasma frequencies missed the measured ones by 13% in the median and were mostly too high, most of all in the magnets Fe and FeSn, at 1.7 and 2.6 times the measured."}, "notes": ["BoltzTraP2 interpolated the bands from 1513 irreducible k-points. The sums over the Fermi surface are at 300 K, without spin–orbit coupling. The plasma frequency is Drude's, unscreened. All electrons are taken to have one mean free path λ, which isn't calculated. Correlations that make electrons heavier are left out."], "values": {"plasma_frequency_eV": 4.03, "rms_fermi_velocity_1e5_m_per_s": 5.64, "resistivity_times_mean_free_path_1e-16_ohm_m2": 18.9, "lowest_plasma_frequency_eV": 3.53, "highest_plasma_frequency_eV": 4.39, "resistivity_times_mean_free_path_along_best_axis_1e-16_ohm_m2": 16.1, "resistivity_times_mean_free_path_along_worst_axis_1e-16_ohm_m2": 23.4}, "structure": {"cell": {"a": 4.051, "b": 6.923, "c": 11.82}, "sites": [["Mg", "2a", 0, 0, 0], ["Pd", "4h", 0, 0.1919, 0.5], ["Pd", "4j", 0.5, 0, 0.1464], ["Pd", "8l", 0, 0.2826, 0.1618], ["Al", "4i", 0, 0, 0.3052]], "relaxed_in": "r²SCAN", "starting_structure": "a calculated one from the Alexandria database"}, "ground_state": {"method": "r²SCAN", "program": "dft", "energy_above_hull_meV_per_atom": 38, "magnetic_order": "none"}, "notes_on_the_results": {"notes": ["The plasma frequency is 4.39 eV along b, 4.12 along a and 3.53 along c, with a root mean square of 4.03. On their own k-mesh, these sums have 0.29 states per eV and atom at the Fermi level.", "The resistivity times λ is 16.1 × 10⁻¹⁶ Ω m² along b, 18.6 along a and 23.4 along c, with a harmonic mean of 18.9."]}, "run_times": {"this_property": ["r²SCAN single point with band energies, 8 runs (11 atoms, 300 k-points): from 12 s (bands at 93 k-points) to 23 s (bands at 560 k-points) on 16 vCPUs (AMD EPYC), summing to 2.4 min.", "BoltzTraP2, band interpolation and Boltzmann transport, 4 runs (11 atoms): from 6 s (6 bands, 221 irreducible k-points) to 18 s (6 bands, 1,513 irreducible k-points) on 4 vCPUs (AMD EPYC), summing to 40 s.", "Together these used 42 vCPU-minutes."]}}